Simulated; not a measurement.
{"formula": "NaCl", "space_group": "Pm-3m", "property": "orbital make-up of the electronic states", "method": {"name": "r²SCAN, with Löwdin's projections of the states", "program": "our DFT code", "known_error": "In our tests on 61 crystals, our DFT code and VASP agreed within 0.05 eV on a centre and 1 point on a share nine times in ten, but another choice of orbitals often changes a share by 10 to 60% of itself, and typically moves a centre by 0.1 eV, or by 0.3 for an early metal's d and 0.7 for a metal's p."}, "notes": ["Our DFT code projects the states on free atoms' orbitals, made orthogonal by Löwdin's method, and our own script averages over energy, so counts and shares are approximate.", "A shell's centre is the mean energy of the middle 80% of its filled states, over all its element's atoms, and its marks are the means around their 10% and 90% points. Its count includes its share of the bonds, so a formally empty shell has one too.", "Energies are from the valence-band top, and states are counted down to −17 eV. A shell may have gaps between its marks, so its centre is a mean and needn't be a level. Weight in a distant band can pull a mark far out, and the centre too.", "The shares of the highest filled and the lowest empty state are means over any states that are degenerate with them. Those within 0.3 eV can differ, since a flatter band nearby can outweigh that state.", "The remaining notes are on the crystal's structure and ground state.", "A real form can lie above another if it is made at high pressure or temperature. DFT can also misrank two forms, as r²SCAN puts rutile above anatase, and hcp Co above bcc.", "The gap of a halide in r²SCAN is typically 25 to 35% too narrow, by our tests."], "caution": "Some of these results are doubtful; see the notes after them.", "structure": {"cell": {"a": 3.461}, "sites": [["Na", "1a", 0, 0, 0], ["Cl", "1b", 0.5, 0.5, 0.5]], "relaxed_in": "r²SCAN", "starting_structure": "a calculated one from the Materials Project"}, "values": {"filled_shells": {"Cl 3p": {"electrons_per_atom": 5.8, "centre_eV": -1.44, "lower_mark_eV": -2.5, "upper_mark_eV": -0.4}}, "shares_within_0.3_eV_of_the_valence_band_top_percent": {"Cl 3p": 100}, "shares_within_0.3_eV_of_the_conduction_band_bottom_percent": {"Cl 3p": 3, "the rest": 97}, "shares_of_the_highest_filled_state_percent": {"Cl 3p": 100}, "shares_of_the_lowest_empty_state_percent": {"the rest": 100}}, "ground_state": {"method": "r²SCAN", "program": "our DFT code", "energy_above_hull_meV_per_atom": 160, "magnetic_order": "none"}, "notes_on_the_results": {"notes": ["The rest of the states lies in shells that aren't named, such as most elements' outer s, or in no orbital, as between the atoms. At the conduction-band bottom it is so large that the named shells are a poor description. Most metals' empty p shells aren't projected on, so their neighbours' counts and shares take in part of that weight.", "The remaining notes are on the crystal's structure and ground state.", "The crystal lies 160 meV per atom above another structure of this formula, a measured one (COD 4300180) in space group Fm-3m."]}, "run_times": {"this_property": ["Our DFT code, r²SCAN single point with density of states (2 atoms, 7×7×7 k-mesh, 16×16×16 k-mesh for the density of states): 3 s on 4 vCPUs (AMD EPYC)."]}}